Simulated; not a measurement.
{"formula": "CuC2N3", "space_group": "Cmcm", "property": "point defect", "of": {"defect": "Ni on Cu's site"}, "method": {"name": "r²SCAN+rVV10 supercell at one k-point, searched from several starting structures in PBEsol, corrected for its size, and set against HSE06's band edges", "program": "VASP 6.6.1, with our DFT code for the band edges and the permittivity, and pydefect 0.10.1 for the correction", "known_error": "Twenty-nine levels of Ti to Cu, nearly all in tetrahedral semiconductors, were 0.2 eV from measured ones on average, but both in gaps of over 3.5 eV were 0.8 too high; formation energies were 0.5 eV off for Schottky and Frenkel pairs, nearly all in halides, and a like calculation of neutral oxygen vacancies was 0.8 eV off."}, "notes": ["Charges from +3 to −3 were calculated, in a supercell of 108 atoms whose images lie 10.1 Å apart. There, at one mean-value k-point, away from Γ, VASP relaxed 28 defect structures with PBEsol, and then, with r²SCAN+rVV10, the best at each charge that the defect held. A relaxation stops, often at its first step in the second functional, once it is predicted to gain under 4 meV more in the first or 8 meV in the second, and that gain is counted. One that runs out of steps may have up to 50 meV left. The size correction (after Kumagai and Oba) uses a static permittivity of 4.1 to 8.4 by axis.", "Only the nearest neighbours are listed, so longer bonds may be left out.", "The remaining notes are on the crystal's structure and ground state.", "The gap in r²SCAN+rVV10 is typically 20 to 30% too narrow, by our tests."], "caution": "Some of these results are doubtful; see the notes after them.", "structure": {"cell": {"a": 3.37, "b": 5.791, "c": 15.611}, "sites": [["Cu", "4a", 0, 0, 0], ["C", "8f", 0, 0.1842, 0.1767], ["N", "4c", 0, 0.2846, 0.25], ["N", "8f", 0, 0.1197, 0.1059]], "relaxed_in": "r²SCAN+rVV10", "starting_structure": "a calculated one from the Materials Cloud three-dimensional crystals database, as copied in the data set Massive Atomic Diversity"}, "values": {"stable_charges": null, "transition_levels": null, "formation_energy_with_fermi_level_at_valence_band_top_eV": null, "formation_energy_with_fermi_level_in_mid_gap_eV": null}, "ground_state": {"method": "r²SCAN+rVV10", "program": "our DFT code", "energy_above_hull_meV_per_atom": 346, "magnetic_order": "none"}, "notes_on_the_results": {"notes": ["The band edges are HSE06's, by our DFT code, 3.4 eV apart. Aligned by the mean electrostatic potential, HSE06's valence-band top lies 0.74 eV below r²SCAN+rVV10's, and its conduction-band bottom 0.36 eV above r²SCAN+rVV10's, whose gap is 2.30 eV with the supercell's settings. Unless it is said below, a deep level stays put while those edges move, so its depth changes by that edge's shift.", "The defect's levels aren't settled, since at a charge of −1 and −2 a run didn't finish or didn't settle, and at a charge of −3 the whole cell rearranged. Started from the same rearrangement, the perfect supercell gains nothing that matters in PBEsol, so the rearrangement is the defect's own, and reaches too far for this cell.", "The study goes on without counting those runs of the defect, so none of the numbers below is settled. That leaves no calculated state at a charge of −3, though one there may be stable. It may lie far lower, so any formation energy below may be far too high, and any charge beyond those that were calculated is a guess. As the Fermi level rises through the gap, the defect's charge goes from +1 to 0, then −1. (+1/0) lies 0.81 eV above the valence-band top and 2.59 eV below the conduction-band bottom. (0/−1) lies 2.40 eV above the valence-band top and 1.00 eV below the conduction-band bottom.", "At a charge of +1, with two unpaired electrons and 67% of the atoms' spin on one Ni, it has 2 N at 1.84 Å, where Cu had 2 N at 1.79 Å, and lies 0.5 Å off the site. At a charge of 0, with one unpaired electron and 86% of the atoms' spin on one Ni, it has 2 N at 1.81 Å, where Cu had 2 N at 1.79 Å. At a charge of −1, it has 2 N at 1.77 Å, where Cu had 2 N at 1.79 Å.", "Formation energy, not settled: 0.74 eV with the Fermi level in mid-gap (−0.06 eV at the valence-band top and −0.26 eV at the conduction-band bottom), with chemical potentials, counted from the elements at 0 K, of −0.06 eV for Ni and 0.00 eV for Cu, in equilibrium with elemental Cu and solid Ni₃CuN from the Materials Project. By these energies the crystal can't form from N₂ at 1000 K and 1 bar (−1.03 eV for N), so, of the growths that its competing phases allow, the one that needs the least of that gas is taken, whether or not it is the best. Where the energy is below zero, the defect would form until it had moved the Fermi level. These energies put the crystal 322 meV per atom above its competing phases of other formulas, so it is taken as level with them, which narrows the chemical potentials' range or fixes them.", "At a charge of −1 the defect can capture a hole from the valence-band top, which frees 2.40 eV. Its luminescence isn't settled, since its levels aren't, so these numbers are only for information. The atoms then move, by 6.1 amu^½ Å in mass-weighted distance, and give 0.43 eV to phonons, so the emission peaks at 1.97 eV. Of that relaxation, 0.09 eV is the correction for the cell's size, mostly for the ions' polarisation beyond it. The motion and its forces are only those within the cell. By the forces that set off that motion, the phonons' mean energy is 58 meV, and so the Huang–Rhys factor is 7.5. That makes the band 0.37 eV wide at half its height in the cold, and 0.41 eV at 300 K. The two states' parabolas cross 2.2 eV up, which is the classical barrier to capture without light. Any error in HSE06's gap passes into these energies.", "At a charge of −1, −2 and −3 at least one starting structure didn't settle, or rearranged the whole cell, and is left out. Where Ni has a partly filled d or f shell, its levels are less sure, since r²SCAN misplaces such a shell.", "These further numbers aren't settled. A state at a charge of −3 isn't counted, since the whole cell rearranged. If it is counted, then by r²SCAN+rVV10's own states, at +3, +1, 0, −1, −2 and −3, the uncounted state at a charge of −3 misses being stable by 2.41 eV."]}, "run_times": {"this_property": ["Our DFT code, r²SCAN single point, 2 runs (12 atoms): 7 s (288 k-points) and 9 s (60 k-points) on 4 vCPUs.", "Our DFT code, r²SCAN single point with band energies, 3 runs (12 atoms): from 5 s (60 k-points, bands at 12 k-points) to 13 s (60 k-points, bands at 106 k-points) on 4 vCPUs (Intel Xeon 6975P-C), summing to 28 s.", "Our DFT code, HSE06 single point with band energies (12 atoms, 60 k-points, bands at 2 k-points): 10 min on 16 vCPUs (AMD EPYC).", "Our DFT code, r²SCAN DFPT Γ-point phonons, permittivity and Born charges with their ground state (12 atoms, 128 k-points, further k-points of its own for the field's response): 2.3 min on 4 vCPUs (Intel Xeon Platinum 8488C).", "pydefect, finite-size charge corrections, 28 runs: 2 to 5 s each on 4 vCPUs, summing to 75 s.", "Its runs, timed or not, include those on the perfect crystal, and any on an element, but not those behind its hull of competing phases."]}}